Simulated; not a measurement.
{"formula": "ScAuZnIn", "space_group": "F-43m", "property": "optical response and colour of a metal", "method": {"name": "r²SCAN", "program": "dft", "known_error": "In our tests on 21 metals, its reflectance near 633 nm missed the measured one by 4 percentage points in the median, but by 19 to 28 in copper, TiN and AuAl₂, and in an earlier test by 38 in VN."}, "notes": ["The spectrum is that of independent particles, without local fields or spin–orbit coupling. The free electrons' damping isn't calculated, but taken as 0.1 eV. The transitions between bands are smeared by 0.1 eV, and their lifetimes, which would smooth peaks and dips, are left out.", "A reflectance is a flat surface's at normal incidence, and the colour is that of its mirror reflection in daylight. They and ε are means over polarisations. The film is free-standing and has that mean ε, and the sunlight is AM1.5G. The sphere is far smaller than the wavelength, and a value for a range is a mean over photon energy.", "r²SCAN puts the filled d bands of Au too high, so any transitions from them begin too low, in a true metal by some tenths of an eV.", "The lowest plasmon is taken as the first energy at which ε₁ rises through zero with an ε₂ under 2, or under 5 if that zero is sharp. The strongest peak of energy loss can lie far higher. Over 8 eV ε₁ often grazes zero, so the plasmon can be many eV wide, and another zero could have counted. Its energy hasn't been tested against measurement."], "values": {"unscreened_plasma_energy_of_free_electrons_eV": 5.61, "lowest_plasmon_eV": 12.58, "interband_onset_eV": 0.41, "reflectance_percent": {"450 nm": 55, "550 nm": 59, "633 nm": 62, "650 nm": 63}, "permittivity_at_633_nm": {"ε1": -7.4, "ε2": 21}, "interband_ε2": {"0.5 eV": 5.7, "0.75 eV": 14, "1 eV": 13, "1.25 eV": 30, "1.5 eV": 51, "2 eV": 20, "3 eV": 12, "5 eV": 7.8}, "plasmonic_quality_−ε1/ε2_at_633_nm": 0.35, "colour_CIELAB": {"L*": 81, "a*": -1, "b*": 3, "C*": 4}, "sunlight_absorbed_by_an_opaque_piece_percent": 39, "daylight_through_a_10_nm_film_percent": 21, "absorption_of_a_small_sphere_in_water_um2_per_um3": {"400 to 700 nm": 16, "700 to 1350 nm": 3.7}, "mean_interband_ε2_from_800_to_2500_nm": 23}, "structure": {"cell": {"a": 6.666}, "sites": [["Sc", "4a", 0, 0, 0], ["Au", "4c", 0.25, 0.25, 0.25], ["Zn", "4d", 0.75, 0.75, 0.75], ["In", "4b", 0.5, 0.5, 0.5]], "relaxed_in": "r²SCAN", "starting_structure": "a calculated one from the Alexandria database"}, "ground_state": {"method": "r²SCAN", "program": "dft", "energy_above_hull_meV_per_atom": 75, "magnetic_order": "none"}, "notes_on_the_results": {"notes": ["The mean ε₁ first rises through zero at 0.96 eV, but with an ε₂ of 17 that is too damped to count as a plasmon. The lowest zero that is sharp, or has little loss, is the plasmon at 12.58 eV.", "Up to 8 eV, the mean ε₂ of the transitions between bands has local peaks of 51 at 1.5 eV, 15 at 3.8 eV and 5.8 at 6.7 eV. It first reaches 1 at 0.41 eV. A clear window, in which it stays under 1 just above the plasmon, is looked for only where the plasmon lies under 5 eV.", "Between 0.5 and 5 eV, a small sphere of it in water absorbs with its most prominent peak at 3.36 eV, where its cross-section for each volume is 32 μm² per μm³ and ε is −0.90 + 11i. By 5 eV that cross-section has risen further, to 68. The sphere's plasmon needs ε₁ near −3.5 and a small ε₂."]}, "run_times": {"this_property": ["r²SCAN single point with independent-particle optics (4 atoms, 9×9×9 k-mesh, 56 bands, k·p interpolation between the k-points): 28 s on 4 vCPUs (AMD EPYC)."]}}